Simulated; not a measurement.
{"formula": "ScGa7", "space_group": "Fm-3m", "property": "electric field gradients and quadrupole couplings", "method": {"name": "r²SCAN", "program": "dft", "known_error": "In our tests on 74 crystals, 83 quadrupole couplings of various elements lay typically 10% from the measured ones, and within 25% four times in five, though small ones can be far off."}, "notes": ["The gradients are for atoms at rest. Vzz is the tensor's principal value of largest size. A coupling is the size of eQVzz/h, for the isotope's tabulated quadrupole moment Q (Stone, IAEA, INDC(NDS)-0833, 2021). A site's number counts its element's sites in the structure's order."], "structure": {"cell": {"a": 8.252}, "sites": [["Sc", "4a", 0, 0, 0], ["Ga", "4b", 0.5, 0.5, 0.5], ["Ga", "24d", 0, 0.25, 0.25]], "relaxed_in": "r²SCAN", "starting_structure": "a calculated one from the Alexandria database"}, "values": {"sites": {"Sc": {"Vzz_1e21_V_per_m2": 0.0}, "Ga1": {"Vzz_1e21_V_per_m2": 0.0}, "Ga2": {"Vzz_1e21_V_per_m2": -5.61, "asymmetry": 0.1, "Vzz_axis": "along ⟨110⟩ (towards a neighbouring Sc)", "isotope": "69Ga", "quadrupole_coupling_size_MHz": 23.2, "highest_NQR_line_MHz": 11.6}}}, "ground_state": {"method": "r²SCAN", "program": "dft", "energy_above_hull_meV_per_atom": 120, "magnetic_order": "none"}, "notes_on_the_results": {"notes": ["By Löwdin's projections, Ga2's p orbital along the axis of Vzz holds 0.74 electrons, and the two across it 0.60 each on average. These counts move charge from anions to cations, so they compare only between sites with like neighbours, and to about 0.03 electron. In our tests an imbalance of under 0.2 electron followed the gradient poorly."]}, "run_times": {"this_property": ["r²SCAN single point with electric field gradients, 2 runs (8 atoms): 11 s (11×11×11 k-mesh) and 18 s (14×14×14 k-mesh) on 4 vCPUs (AMD EPYC).", "r²SCAN single point (8 atoms, 9×9×9 k-mesh): 8 s on 4 vCPUs (AMD EPYC).", "Together these used 2.5 vCPU-minutes."]}}